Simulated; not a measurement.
{"formula": "MgAu4Zn3", "space_group": "P4/mmm", "property": "electric field gradients and quadrupole couplings", "method": {"name": "r²SCAN", "program": "dft", "known_error": "These runs use's own PAW data, which differ from the ground state's."}, "notes": ["The gradients are for atoms at rest. Vzz is the tensor's principal value of largest size. A coupling is the size of eQVzz/h, for the isotope's tabulated quadrupole moment Q (Stone, IAEA, INDC(NDS)-0833, 2021). A site's number counts its element's sites in the structure's order.", "Spin–orbit coupling is left out, which can move the gradients at and beside Au. In our tests it moved some heavy elements' by next to nothing, and Bi's in Bi₂Se₃ by over half."], "caution": "Some of these results are doubtful; see the notes after them.", "values": {"sites": {"Mg": {"Vzz_1e21_V_per_m2": -0.13, "asymmetry": 0.0, "isotope": "25Mg", "quadrupole_coupling_size_MHz": 0.631, "highest_NQR_line_MHz": 0.189}, "Au": {"Vzz_1e21_V_per_m2": 3.33, "asymmetry": 0.64, "Vzz_axis": "along c", "isotope": "197Au", "quadrupole_coupling_size_MHz": 44.0, "highest_NQR_line_MHz": 23.4}, "Zn1": {"Vzz_1e21_V_per_m2": -0.58, "asymmetry": 0.0, "isotope": "67Zn", "quadrupole_coupling_size_MHz": 1.7, "highest_NQR_line_MHz": 0.509}, "Zn2": {"Vzz_1e21_V_per_m2": 0.7, "asymmetry": 0.0, "isotope": "67Zn", "quadrupole_coupling_size_MHz": 2.06, "highest_NQR_line_MHz": 0.618}, "Zn3": {"Vzz_1e21_V_per_m2": 0.56, "asymmetry": 0.0, "isotope": "67Zn", "quadrupole_coupling_size_MHz": 1.66, "highest_NQR_line_MHz": 0.497}}}, "structure": {"cell": {"a": 4.419, "c": 6.567}, "sites": [["Mg", "1a", 0, 0, 0], ["Au", "4i", 0, 0.5, 0.2572], ["Zn", "1b", 0, 0, 0.5], ["Zn", "1c", 0.5, 0.5, 0], ["Zn", "1d", 0.5, 0.5, 0.5]], "relaxed_in": "r²SCAN", "starting_structure": "a calculated one from the Alexandria database"}, "ground_state": {"method": "r²SCAN", "program": "dft", "energy_above_hull_meV_per_atom": 7, "magnetic_order": "none"}, "notes_on_the_results": {"notes": ["By Löwdin's projections in the DFT code, Au's d orbitals hold 9.80 electrons, and dxy + dx²−y² − (dxz + dyz)/2 − dz² is 0.00, with z along the axis of Vzz. These counts move charge from anions to cations, so they compare only between sites with like neighbours, and to about 0.03 electron. A positive imbalance makes Vzz more positive, but uneven p orbitals, which aren't counted, often outweigh it.", "The gradient at Au is less sure than the known error says. Those of linear gold(I) were 11 to 38% too small, and those of square-planar gold(III) up to 1.9 mm/s off, most of all where the measured one is near zero.", "At Mg, Zn1, Zn2 and Zn3, a coarser mesh of k-points may change the gradient by up to a quarter, or by 0.04 × 10²¹ V/m² where it is small."]}, "run_times": {"this_property": ["r²SCAN single point with electric field gradients (8 atoms, 3,042 k-points): 57 s on 4 vCPUs (Intel Xeon).", "r²SCAN single point with electric field gradients on a coarser k-mesh as a check (8 atoms, 1,400 k-points): 28 s on 4 vCPUs (Intel Xeon).", "r²SCAN single point (8 atoms, 640 k-points): 24 s on 4 vCPUs (AMD EPYC).", "Together these used 7.3 vCPU-minutes."]}}